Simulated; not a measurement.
{"formula": "Cu3MoS4", "space_group": "P-43m", "property": "Raman spectrum", "method": {"name": "harmonic modes at Γ, from force constants by displacements in r²SCAN", "program": "The DFT code, with our own scripts for the modes and their symmetries", "known_error": "In our tests on 8 metals, half of 23 measured Raman lines were met within 2.1%, but three were 13 to 15% off."}, "notes": ["Only a few kinds of bond are examined in naming a mode's motion, so it may also stretch others.", "The lines' areas aren't calculated.", "Scattering by magnons is left out.", "The k-points can move a metal's low modes far: in our tests a denser mesh raised one by half in one metal, and made a large imaginary one real in another.", "The remaining notes are on the crystal's structure and ground state.", "r²SCAN can give a metal moments that are too large, or that the real one lacks, and can choose the wrong order."], "caution": "Some of these results are doubtful; see the notes after them.", "structure": {"cell": {"a": 5.452}, "sites": [["Cu", "3c", 0, 0.5, 0.5], ["Mo", "1b", 0.5, 0.5, 0.5], ["S", "4e", 0.2584, 0.2584, 0.2584]], "relaxed_in": "r²SCAN", "starting_structure": "a calculated one, made by putting other elements into a structure from the Materials Project or the Crystallography Open Database and relaxing it with the learned potential PET-OMat"}, "values": {"lines_allowed_by_symmetry": 6, "strongest_line_cm-1": null, "strongest_line_percent_of_area": null, "strongest_line_efficiency_1e-9_per_cm_per_sr": null, "total_efficiency_1e-9_per_cm_per_sr": null, "lines": [{"frequency_cm-1": 123, "symmetry": "T2", "kinetic_energy_and_motion": "Cu 71%, Mo 26%"}, {"frequency_cm-1": 187, "symmetry": "T2", "kinetic_energy_and_motion": "Cu 55%, S 23%, Mo 21%"}, {"frequency_cm-1": 244, "symmetry": "T2", "kinetic_energy_and_motion": "S 73%, Cu 26%; stretches Cu–S"}, {"frequency_cm-1": 250, "symmetry": "E", "kinetic_energy_and_motion": "S 100%; stretches Cu–S"}, {"frequency_cm-1": 403, "symmetry": "A1", "kinetic_energy_and_motion": "S 100%; stretches Mo–S"}, {"frequency_cm-1": 408, "symmetry": "T2", "kinetic_energy_and_motion": "S 69%, Mo 29%; stretches Mo–S"}], "optical_modes_by_where_symmetry_allows_them": {"Raman": "A1 + E", "Raman and infrared": "4T2", "neither Raman nor infrared": "2T1"}}, "ground_state": {"method": "r²SCAN", "program": "dft", "energy_above_hull_meV_per_atom": 83, "magnetic_order": "ferromagnetic"}, "notes_on_the_results": {"notes": ["In r²SCAN the crystal has no gap, so any laser would be in resonance.", "A separate calculation of its harmonic spectrum, by frozen waves, found no imaginary mode at its own wavevectors.", "The remaining notes are on the crystal's structure and ground state.", "The Mo ions lie on a symmetry axis and, by a rough count from the net moment, may have their d level partly filled. Uniform strains that split it led to no clearly lower state, but no run started from a Jahn–Teller distortion that alternates from ion to ion. So r²SCAN could have missed a gap that needs such a distortion, or an order of the orbitals or charges."]}, "run_times": {"this_property": ["r²SCAN finite-difference Γ-point phonons with their ground state (8 atoms, 9×9×9 k-mesh, spin-polarised): 3.7 min on 16 vCPUs (Intel Xeon)."]}}